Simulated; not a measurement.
{"formula": "LaPd5Sn2", "space_group": "Immm", "property": "optical response and colour of a metal", "method": {"name": "r²SCAN", "program": "dft", "known_error": "In our tests on 21 metals, its reflectance near 633 nm missed the measured one by 4 percentage points in the median, but by 19 to 28 in copper, TiN and AuAl₂, and in an earlier test by 38 in VN."}, "notes": ["The spectrum is that of independent particles, without local fields or spin–orbit coupling. The free electrons' damping isn't calculated, but taken as 0.1 eV. The transitions between bands are smeared by 0.1 eV, and their lifetimes, which would smooth peaks and dips, are left out.", "A reflectance is a flat surface's at normal incidence, and the colour is that of its mirror reflection in daylight. They and ε are means over polarisations. The film is free-standing and has that mean ε, and the sunlight is AM1.5G. The sphere is far smaller than the wavelength, and a value for a range is a mean over photon energy.", "r²SCAN misplaces the f levels of La, so the transitions from or to them are unreliable.", "The lowest plasmon is taken as the first energy at which ε₁ rises through zero with an ε₂ under 2, or under 5 if that zero is sharp."], "caution": "The crystal's structure or ground state is in some doubt; see the notes after the results.", "structure": {"cell": {"a": 4.044, "b": 7.203, "c": 10.88}, "sites": [["La", "2a", 0, 0, 0], ["Pd", "2d", 0.5, 0, 0.5], ["Pd", "8l", 0, 0.1954, 0.3706], ["Sn", "4j", 0.5, 0, 0.2578]], "relaxed_in": "r²SCAN", "starting_structure": "a calculated one from the Alexandria database"}, "values": {"unscreened_plasma_energy_of_free_electrons_eV": 3.71, "least_unscreened_plasma_energy_over_polarisations_eV": 3.26, "polarisation_of_plasmon_and_onset": "along a", "lowest_plasmon_eV": null, "interband_onset_eV": null, "reflectance_percent": {"450 nm": 49, "550 nm": 57, "633 nm": 59, "650 nm": 59}, "permittivity_at_633_nm": {"ε1": -5.4, "ε2": 19}, "interband_ε2": {"0.5 eV": 80, "0.75 eV": 45, "1 eV": 37, "1.25 eV": 29, "1.5 eV": 22, "2 eV": 18, "3 eV": 9.3, "5 eV": 5.7}, "plasmonic_quality_−ε1/ε2_at_633_nm": 0.28, "colour_CIELAB": {"L*": 80, "a*": -1, "b*": 8, "C*": 8}, "sunlight_absorbed_by_an_opaque_piece_percent": 39, "daylight_through_a_10_nm_film_percent": 29, "width_of_hyperbolic_range_eV": 0.0, "absorption_of_a_small_sphere_in_water_um2_per_um3": {"400 to 700 nm": 21, "700 to 1350 nm": 5.5}, "mean_interband_ε2_from_800_to_2500_nm": 39}, "ground_state": {"method": "r²SCAN", "program": "dft", "energy_above_hull_meV_per_atom": 104, "magnetic_order": "none"}, "notes_on_the_results": {"notes": ["The free electrons' plasma energy is 3.71 eV (4.0 along a, 3.9 along b and 3.3 along c). The plasmon is given for light polarised along a, where the crystal conducts best. That polarisation's ε₁ first rises through zero at 7.56 eV, but with an ε₂ of 2.8 that is too damped to count as a plasmon. With such a loss a zero counts only if its width is under a fifth of its energy, and this one's width is 2.11 eV. That polarisation has no plasmon up to 24 eV.", "For light polarised along a, the ε₂ of the transitions between bands is already over 1 at 0.3 eV, the lowest energy that is looked at, so no onset is given.", "At 633 nm, depending on the polarisation, it reflects 59% along a, 56% along b and 61% along c, a contrast of 5 points.", "The absorption of a small sphere of it in water has no strong, clear peak between 0.5 and 5 eV, but rises to 75 μm² per μm³ by 5 eV. The sphere's plasmon needs ε₁ near −3.5 and a small ε₂.", "From 4.92 eV to 5.81 eV, ε₁ is negative for one polarisation and positive for another, and that is the widest of several such stretches. But to count as hyperbolic it has to be larger in size than ε₂ in both, and no such range is 0.05 eV wide. Within that stretch it comes nearest at 5.08 eV, where ε is −0.63 + 6.0i along a, 0.47 + 6.2i along b and −1.6 + 5.2i along c.", "The remaining notes are on the crystal's structure and ground state.", "Started from a learned potential's guess instead, DFT relaxes the crystal into another form, with space group Immm and 19.74 Å³ per atom, which is 25 meV per atom lower, and which the energy above the hull doesn't count."]}, "run_times": {"this_property": ["r²SCAN single point with independent-particle optics (8 atoms, 384 k-points, 96-point k-mesh for the optics, 149 bands, k·p interpolation between the k-points): 2.6 min on 4 vCPUs (Intel Xeon)."]}}